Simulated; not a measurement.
{"formula": "Ti3O5", "space_group": "P2/c", "property": "surface energy and band edges", "of": {"face": "(1 0 0)", "terminations": ["O, with Ti at 0.24 Å and O at 0.65 Å beneath it as cut", "O, with O at 0.83 Å and Ti at 1.07 Å beneath it as cut"]}, "method": {"name": "r²SCAN+U (U = 1.4 eV on Ti) on a slab", "program": "dft", "known_error": "Magnets with a gap are untested, and on ten faces of other crystals ionisation energies were on average 0.8 eV too low in r²SCAN and 0.4 eV off in HSE06, and up to 1.7 and 1.1 too low. No slab in those tests had a U."}, "notes": ["The slab was started in the crystal's magnetic order, and no other was tried at the face.", "The band edges are the crystal's own, and leave out the face's states in the gap, which either side may hold.", "The moments are sizes, for each element's outermost atoms, however deep those lie. Each is within a sphere whose radius is about 0.4 of its atom's shortest bond, so a change in that bond at the face changes the value by that alone.", "The cut breaks 15.5 Ti–O (2.04 to 2.09 Å) bonds per nm², for the two new faces together.", "The slab's two sides differ, so its energy and stress are their means, and any pair of numbers is in the order of the terminations.", "The slab is bare and stoichiometric. A learned potential (PET-OMat) chose its cut and starting positions, from which r²SCAN+U relaxed it, with its middle held. A reconstruction may have been missed.", "The remaining notes are on the crystal's structure and ground state.", "r²SCAN+U can choose the wrong magnetic order, or give one to a crystal that really has none.", "A U can give moments to a compound with one d electron that really has none, as it does the metal SrVO₃, and VO₂, whose ions really pair."], "caution": "Some of these results are doubtful; see the notes after them.", "values": {"mean_surface_energy_J_per_m2": 1.17, "ionisation_energy_eV": [4.16, 5.05], "electron_affinity_eV": [3.26, 4.15], "filled_surface_states_above_valence_top_eV": 0.16, "mean_tensile_surface_stress_averaged_over_directions_N_per_m": -0.6, "outer_atoms_move_out_from_slab_middle_A": [{"O": -0.03}, {"O": -0.25}], "moment_within_spheres_of_topmost_atoms_μB": [{"Ti": 0.61}, {"Ti": {"least": 0.03, "greatest": 0.63}}], "their_moment_within_spheres_in_the_crystal_μB": [{"Ti": 0.63}, {"Ti": 0.63}]}, "structure": {"cell": {"a": 7.153, "b": 5.14, "c": 10.041, "beta": 108.79}, "sites": [["Ti", "4g", 0.1577, 0.2355, 0.3833], ["Ti", "4g", 0.2519, 0.2498, 0.7544], ["Ti", "4g", 0.3424, 0.2535, 0.1193], ["O", "2e", 0, 0.9426, 0.25], ["O", "2f", 0.5, 0.5398, 0.25], ["O", "4g", 0.1231, 0.3973, 0.1758], ["O", "4g", 0.2195, 0.0819, 0.5667], ["O", "4g", 0.2851, 0.4054, 0.9464], ["O", "4g", 0.396, 0.092, 0.3345]], "relaxed_in": "r²SCAN+U (U = 1.4 eV on Ti)", "starting_structure": "a measured one from the Crystallography Open Database", "slab": {"atoms": 96, "thickness_A": 20.3, "surface_cell": {"a": 5.14, "b": 10.04, "gamma": 90.0}}}, "ground_state": {"method": "r²SCAN+U", "program": "dft", "energy_above_hull_meV_per_atom": 0, "magnetic_order": "antiferromagnetic"}, "notes_on_the_results": {"notes": ["Those differ slightly, which adds to the error of any difference between the runs, and can by itself fail a check.", "A calculation of the band edges in HSE06 failed.", "In the slab's middle, the orbitals that have a U started from the crystal's own filling. Near its faces they went on from a thinner slab's, which had started from that too. The free atoms were slightly shaken. Some or all of the outer Ti ions ended in another filling than the crystal's. The outer ions' other fillings weren't searched, and one may lie lower.", "Another cut of this face gives 1.17 J/m².", "Another cut of this face, which the learned potential puts about as low or lower, wasn't calculated to the end or failed a check.", "The remaining notes are on the crystal's structure and ground state.", "Against the structure on which the magnetic orders were first compared, the lowest one's relaxation shifts atoms by up to 0.05 Å."]}, "run_times": {"this_property": ["The learned potential PET-OMat, first guess at the structure, which DFT may not use (32 atoms): 13 s on 4 vCPUs (AMD EPYC).", "The learned potential PET-OMat, screening and relaxations of candidate slabs, 4 runs: from 81 s (at most 96 atoms, 1 face) to 9.7 min (at most 200 atoms, 4 faces) on 16 vCPUs, summing to 21 min.", "r²SCAN+U single point, 16 runs (spin-polarised): from 43 s (32 atoms, 90 k-points) to 30 min (96 atoms, 24 k-points, cell with vacuum) on 16 vCPUs (AMD EPYC), summing to 63 min.", "r²SCAN+U relaxation in a fixed cell, 11 runs (spin-polarised): from 2.6 min (32 atoms, 96 k-points, 7 steps) to 11 min (64 atoms, 15 k-points, cell with vacuum, 9 steps) on 16 vCPUs (AMD EPYC), summing to 75 min.", "r²SCAN+U single point with band energies, 5 runs (spin-polarised): from 14 s (32 atoms, 24 k-points, bands at 1 k-point) to 6.4 min (96 atoms, 18 k-points, bands at 22 k-points, cell with vacuum) on 16 vCPUs (AMD EPYC), summing to 20 min.", "HSE06 single point with band energies (32 atoms, 24 k-points, bands at 5 k-points, spin-polarised): 3.5 min on 16 vCPUs (AMD EPYC).", "HSE06 single point, with its SCF unconverged, 4 runs (64 atoms, 8 k-points, spin-polarised, cell with vacuum): 15 to 46 min each on 16 vCPUs (AMD EPYC), summing to 1.9 h.", "r²SCAN+U single point (96 atoms, 18 k-points, spin-polarised, cell with vacuum): 59 min on 16 vCPUs (AMD EPYC).", "r²SCAN+U relaxation in a fixed cell, with its SCF unconverged (64 atoms, 15 k-points, spin-polarised, cell with vacuum): 21 min on 16 vCPUs (AMD EPYC).", "r²SCAN+U relaxation in a fixed cell (64 atoms, 15 k-points, spin-polarised, cell with vacuum, 15 steps): 2.9 h on 32 vCPUs (AMD EPYC).", "Together these used 192 vCPU-hours.", "These runs were for 6 cuts of its faces together."]}}